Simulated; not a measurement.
{"formula": "Rh6IrPd", "space_group": "C2/m", "property": "plasma frequency and Fermi velocity", "method": {"name": "r²SCAN", "program": "The DFT code and BoltzTraP2 26.3.1", "known_error": "In our tests on 28 metals, its plasma frequencies missed the measured ones by 13% in the median and were mostly too high, most of all in the magnets Fe and FeSn, at 1.7 and 2.6 times the measured."}, "notes": ["The sums over the Fermi surface are at 300 K, without spin–orbit coupling. The plasma frequency is Drude's, unscreened. All electrons are taken to have one mean free path λ, which isn't calculated. Correlations that make electrons heavier are left out."], "caution": "Some of these results are doubtful; see the notes after them.", "structure": {"cell": {"a": 8.537, "b": 3.812, "c": 7.65, "beta": 116.59}, "sites": [["Rh", "4i", 0.2496, 0, 0.373], ["Rh", "4i", 0.2506, 0, 0.8775], ["Rh", "4i", 0.498, 0, 0.7552], ["Ir", "2a", 0, 0, 0], ["Pd", "2c", 0, 0, 0.5]], "relaxed_in": "r²SCAN", "starting_structure": "a calculated one from the Alexandria database"}, "values": {"plasma_frequency_eV": 6.65, "rms_fermi_velocity_1e5_m_per_s": 4.45, "resistivity_times_mean_free_path_1e-16_ohm_m2": 5.38, "lowest_plasma_frequency_eV": 6.29, "highest_plasma_frequency_eV": 7.28, "resistivity_times_mean_free_path_along_best_axis_1e-16_ohm_m2": 4.68, "resistivity_times_mean_free_path_along_worst_axis_1e-16_ohm_m2": 5.93}, "ground_state": {"method": "r²SCAN", "program": "dft", "energy_above_hull_meV_per_atom": 32, "magnetic_order": "none"}, "notes_on_the_results": {"notes": ["The plasma frequency is 7.28 eV at 11° from the normal to the bc plane, 6.33 along b and 6.29 at 11° from c, with a root mean square of 6.65. On their own k-mesh, these sums have 1.19 states per eV and atom at the Fermi level.", "The resistivity times λ is 4.68 × 10⁻¹⁶ Ω m² at 9° from the normal to the bc plane, 5.72 along b and 5.93 at 9° from c, with a harmonic mean of 5.38.", "These figures aren't quite converged: between the two densest k-meshes that were used, the lowest, the middle and the highest plasma frequency differ by 0.25, 0.22 and 0.22 eV, and their root mean square by 3%.", "A check of the slopes at some points suggests that the interpolation makes the plasma frequency about 3% too low."]}, "run_times": {"this_property": ["r²SCAN single point with band energies, 25 runs (8 atoms, 400 k-points): from 15 s (bands at 1,063 k-points) to 47 s (bands at 1,062 k-points) on 16 vCPUs, summing to 13 min.", "BoltzTraP2, band interpolation and Boltzmann transport, 3 runs (8 atoms, 10 bands): from 5 s (202 irreducible k-points) to 13 s (1,440 irreducible k-points) on 4 vCPUs (AMD EPYC), summing to 26 s.", "BoltzTraP2, band interpolation and Boltzmann transport, 2 runs (8 atoms, 10 bands): 54 s (4,437 irreducible k-points) and 8.8 min (12,751 irreducible k-points) on 32 vCPUs.", "Together these used 8.6 vCPU-hours."]}}